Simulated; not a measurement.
{"formula": "K2Ce(NO3)6", "space_group": "P2_1/c", "property": "band gap under pressure", "method": {"name": "r²SCAN, from cells of slightly less and more volume with the shape and atoms relaxed, at 0 K", "program": "dft", "known_error": "In our tests of r²SCAN on nine mostly stiff crystals without moments, the gap's dE/d ln V was on average 1.0 eV from the measured one and its dE/dP 7 meV per GPa, though a soft crystal's error per GPa can be many times that."}, "notes": ["The remaining notes are on the crystal's structure and ground state.", "The gap in r²SCAN is typically 20 to 30% too narrow, by our tests."], "caution": "Some of these results are doubtful; see the notes after them.", "values": {"gap_slope_with_pressure_meV_per_GPa": 23.7, "gap_slope_with_log_volume_eV": -0.49, "least_direct_gap_slope_with_log_volume_eV": -0.49, "hydrostatic_bulk_modulus_GPa": 20.5}, "structure": {"cell": {"a": 8.348, "b": 6.717, "c": 14.871, "beta": 122.29}, "sites": [["K", "4e", 0.3882, 0.2174, 0.3407], ["Ce", "2a", 0, 0, 0], ["N", "4e", 0.1042, 0.7163, 0.8872], ["N", "4e", 0.221, 0.7316, 0.1864], ["N", "4e", 0.3319, 0.2442, 0.0479], ["O", "4e", 0.0171, 0.1449, 0.1604], ["O", "4e", 0.0453, 0.715, 0.122], ["O", "4e", 0.1493, 0.6054, 0.8406], ["O", "4e", 0.1729, 0.7044, 0.9865], ["O", "4e", 0.2418, 0.224, 0.5928], ["O", "4e", 0.2886, 0.0855, 0.9927], ["O", "4e", 0.2976, 0.6133, 0.6748], ["O", "4e", 0.3145, 0.6087, 0.2547], ["O", "4e", 0.4517, 0.1428, 0.5549]], "relaxed_in": "r²SCAN", "starting_structure": "a measured one from the Crystallography Open Database"}, "ground_state": {"method": "r²SCAN", "program": "dft", "energy_above_hull_meV_per_atom": 0, "band_gap_eV": 1.92, "magnetic_order": "none"}, "notes_on_the_results": {"notes": ["With 2% less and more volume (steps of 0.02 in ln V), and the shape and atoms relaxed, the pressure changes by +0.44 and −0.38 GPa, which is a bulk modulus of 20.5 GPa. Each 1% of volume changes a by 0.37%, b by 0.18% and c by 0.43%, and the angles too.", "The r²SCAN gap changes by +11 meV when squeezed and by −9 meV when stretched, so dE/d ln V is −0.49 eV and dE/dP is 23.7 meV per GPa.", "The gap stays direct, so the least direct gap has nearly the same slope.", "A slope of under 1 eV in the volume is within the method's error, so even its sign is unsure."]}, "run_times": {"this_property": ["r²SCAN relaxation in a fixed cell, 9 runs (54 atoms, 60 k-points): from 26 s (3 steps) to 3.7 min (6 steps) on 16 vCPUs, summing to 15 min.", "r²SCAN single point with band energies, 3 runs (54 atoms, 18 k-points, bands at 27 k-points): 14 to 48 s each on 16 vCPUs, summing to 97 s.", "Together these used 4.3 vCPU-hours."]}}